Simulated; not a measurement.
{"formula": "InTeCl", "space_group": "P2_1/c", "property": "surface energy and band edges", "of": {"face": "(1 1 0)", "termination": "Cl, with TeCl at 1.02 Å beneath it as cut"}, "method": {"name": "r²SCAN+rVV10 on a slab, with HSE06 for the band edges that are marked so", "program": "dft", "known_error": "In our tests on ten faces, ionisation energies were on average 0.4 eV off in HSE06 and 0.8 in r²SCAN, and up to 1.1 and 1.7 too low (MgO), and seven faces' affinities 0.3 and 0.4 eV off on average, and up to 0.9 and 1.2; the surface energy is untested."}, "notes": ["The band edges are the crystal's own, and leave out the face's states in the gap.", "Layers, chains or molecules can stay where the learned potential left them, with forces under the limit, so the outer atoms' moves are unsure.", "The cut parts a slightly buckled plane of atoms, and a face that ends in the whole plane can have very different values.", "The cut breaks 1.8 In–Te (2.84 Å) bonds per nm², for the two new faces together.", "The slab is bare and stoichiometric. A learned potential (PET-OMat) chose its cut and starting positions, from which r²SCAN+rVV10 relaxed it, with its middle held. A reconstruction may have been missed.", "The remaining notes are on the crystal's structure and ground state.", "The gap in r²SCAN+rVV10 is typically 20 to 30% too narrow, by our tests.", "With spin–orbit coupling a gap in r²SCAN+rVV10 is usually too narrow, so it needn't be nearer the real one than the gap without."], "caution": "The crystal's structure or ground state is in some doubt; see the notes after the results.", "structure": {"cell": {"a": 7.413, "b": 14.213, "c": 7.059, "beta": 93.99}, "sites": [["In", "4e", 0.1777, 0.1889, 0.3678], ["In", "4e", 0.2066, 0.0246, 0.8727], ["Te", "4e", 0.1599, -0.0017, 0.2658], ["Te", "4e", 0.3988, 0.1725, 0.7264], ["Cl", "4e", 0.0662, 0.7341, 0.475], ["Cl", "4e", 0.3896, 0.6025, 0.2665]], "relaxed_in": "r²SCAN+rVV10", "starting_structure": "a calculated one from the Materials Project", "slab": {"atoms": 72, "thickness_A": 19.7, "surface_cell": {"a": 7.06, "b": 16.03, "gamma": 91.8}}}, "values": {"surface_energy_J_per_m2": 0.23, "ionisation_energy_eV": 6.74, "electron_affinity_eV": 4.61, "ionisation_energy_hse06_eV": 6.99, "electron_affinity_hse06_eV": 4.46, "gap_at_face_eV": 1.67, "filled_surface_states_above_valence_top_eV": 0.45, "tensile_surface_stress_averaged_over_directions_N_per_m": -0.2, "outer_atoms_move_out_from_slab_middle_A": {"Cl": 0.13}}, "ground_state": {"method": "r²SCAN+rVV10", "program": "dft", "energy_above_hull_meV_per_atom": 1, "magnetic_order": "none"}, "notes_on_the_results": {"notes": ["The values leave out spin–orbit coupling, which takes the crystal's gap from 2.13 to 1.99 eV, and can move both band edges.", "The remaining notes are on the crystal's structure and ground state.", "The ground state's band edges weren't searched for again with spin–orbit coupling, so its gap with that may be too wide."]}, "run_times": {"this_property": ["The learned potential PET-OMat, first guess at the structure, which DFT may not use (24 atoms): 13 s on 4 vCPUs (AMD EPYC).", "The learned potential PET-OMat, screening and relaxations of candidate slabs, 3 runs (at most 128 atoms): from 58 s (1 face) to 9.1 min (14 faces) on 16 vCPUs (AMD EPYC), summing to 12 min.", "r²SCAN+rVV10 relaxation in a fixed cell, 6 runs (cell with vacuum): from 37 s (72 atoms, 6 k-points, 4 steps) to 95 s (48 atoms, 3 k-points, 8 steps) on 16 vCPUs, summing to 7.0 min.", "r²SCAN+rVV10 single point, 10 runs: from 8 s (48 atoms, 2 k-points, cell with vacuum) to 63 s (48 atoms, 6 k-points, cell with vacuum) on 16 vCPUs, summing to 3.9 min.", "r²SCAN+rVV10 single point, 2 runs (24 atoms): 29 s (18 k-points) and 32 s (4 k-points, cell with vacuum) on 4 vCPUs (Intel Xeon).", "r²SCAN+rVV10 single point with band energies, 4 runs: from 12 s (24 atoms, 18 k-points, bands at 1 k-point) to 4.3 min (72 atoms, 6 k-points, bands at 17 k-points, cell with vacuum) on 16 vCPUs (Intel Xeon), summing to 8.3 min.", "r²SCAN+rVV10 single point with band energies (24 atoms, 12 k-points, bands at 1 k-point): 26 s on 4 vCPUs (Intel Xeon).", "HSE06 single point with band energies (24 atoms, 12 k-points, bands at 3 k-points): 43 s on 32 vCPUs (AMD EPYC).", "HSE06 single point, 3 runs (cell with vacuum): from 54 s (24 atoms, 4 k-points) to 2.3 min (48 atoms, 2 k-points) on 16 vCPUs (Intel Xeon), summing to 5.0 min.", "Together these used 10 vCPU-hours.", "These runs were for 3 cuts of its faces together."]}}